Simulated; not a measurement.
{"formula": "KNpTaO6", "space_group": "Imma", "property": "electric field gradients and quadrupole couplings", "method": {"name": "r²SCAN+U (U = 1 eV on Np)", "program": "dft", "known_error": "In our tests on 74 crystals, none a known magnet or with a U, 83 quadrupole couplings lay typically 10% from the measured ones, but small ones can be far off, and in four salts with nearly degenerate d orbitals Fe's Mössbauer splittings were mostly 1.6 to 3 times too large."}, "notes": ["The gradients are for atoms at rest. Vzz is the tensor's principal value of largest size. A coupling is the size of eQVzz/h, for the isotope's tabulated quadrupole moment Q (Stone, IAEA, INDC(NDS)-0833, 2021). A site's number counts its element's sites in the structure's order.", "Spin–orbit coupling is left out, which can move the gradients at and beside Np and Ta. In our tests it moved some heavy elements' by next to nothing, and Bi's in Bi₂Se₃ by over half.", "The gradients are those of the magnetic state, whose order, uneven filling of the orbitals or slight distortion can give a site a gradient or an asymmetry that the structure's symmetry forbids. Where it makes a site's atoms differ, the largest is given. An NQR line leaves out the hyperfine field of that order, which would split it.", "The remaining notes are on the crystal's structure and ground state.", "The ground state's moments on neptunium are the spins alone, without the orbital moments that spin–orbit coupling brings. The real moments on neptunium, and their order, may be quite different, or they may vanish.", "With spin–orbit coupling a gap in r²SCAN+U is usually too narrow, so it needn't be nearer the real one than the gap without.", "r²SCAN+U can choose the wrong magnetic order, or give one to a crystal that really has none."], "caution": "The crystal's structure or ground state is in some doubt; see the notes after the results.", "structure": {"cell": {"a": 7.405, "b": 7.777, "c": 10.661}, "sites": [["K", "4e", 0, 0.25, 0.5776], ["Np", "4a", 0, 0, 0], ["Ta", "4c", 0.25, 0.25, 0.25], ["O", "4e", 0, 0.25, 0.3073], ["O", "4e", 0, 0.25, 0.9271], ["O", "16j", 0.1977, 0.068, 0.1239]], "relaxed_in": "r²SCAN+U (U = 1 eV on Np)", "starting_structure": "a calculated one from the Alexandria database"}, "values": {"sites": {"K": {"Vzz_1e21_V_per_m2": -0.84, "asymmetry": 0.73, "Vzz_axis": "along c (towards a neighbouring O)", "isotope": "39K", "quadrupole_coupling_size_MHz": 1.23, "highest_NQR_line_MHz": 0.668}, "Np": {"Vzz_1e21_V_per_m2": null}, "Ta": {"Vzz_1e21_V_per_m2": -19.8, "asymmetry": 0.04, "isotope": "181Ta", "quadrupole_coupling_size_MHz": 1517, "highest_NQR_line_MHz": 325}, "O1": {"Vzz_1e21_V_per_m2": -0.47, "asymmetry": 0.37, "isotope": "17O", "quadrupole_coupling_size_MHz": 0.294, "highest_NQR_line_MHz": 0.086}, "O2": {"Vzz_1e21_V_per_m2": 3.56, "asymmetry": 0.32, "isotope": "17O", "quadrupole_coupling_size_MHz": 2.2, "highest_NQR_line_MHz": 0.648}, "O3": {"Vzz_1e21_V_per_m2": 3.22, "asymmetry": 0.33, "isotope": "17O", "quadrupole_coupling_size_MHz": 1.99, "highest_NQR_line_MHz": 0.586}}}, "ground_state": {"method": "r²SCAN+U", "program": "dft", "energy_above_hull_meV_per_atom": 68, "magnetic_order": "antiferromagnetic"}, "notes_on_the_results": {"notes": ["In 10²¹ V/m², Vzz comes out as −10.2 (asymmetry 0.77) at Np. That isn't given as a value, since the f shell may be partly filled, and this calculation can't be relied on for which of its orbitals are filled.", "The remaining notes are on the crystal's structure and ground state.", "The electrons with a U may settle in several states, and this is the lowest that a search found in this cell.", "The ground state's band edges weren't searched for again with spin–orbit coupling, so its gap with that may be too wide."]}, "run_times": {"this_property": ["r²SCAN+U single point with electric field gradients (36 atoms, 64 k-points, spin-polarised): 18 s on 16 vCPUs (AMD EPYC)."]}}